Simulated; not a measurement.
{"guest": "S", "face": "Mo(110)", "about": "S on the face and between the atoms under it. That bears on whether it gathers at the face of a growing film of Mo, or is buried in it. The face was cut from the crystal with a = 3.15 Å.", "coverage": "1 S atom in the cell, or 1.8 on each nm²", "method": "Plane-wave PAW DFT in VASP 6.6.1, with its usual datasets at 450 eV. rev-vdW-DF2 made the structures, from the proposals of the learned potential PET-MAD. RPBE, BEEF-vdW and r²SCAN+rVV10 are single points on those, with all lengths scaled to each one's own lattice. The face is an ideal one, in a small cell with no other defect, and energies are electronic unless they say otherwise. The slab is Mo48, 11.1 Å thick with its lowest 16 atoms held, in a cell of 0.56 nm² by 24.6 Å. Its k-mesh is 3×3 for structures and 5×5 for energies, which are extrapolated from a Gaussian smearing of 0.2 eV, and have a dipole correction. The slab's runs have no spin, and each state was tested for a magnet from one start in rev-vdW-DF2. Against rev-vdW-DF2's, lengths are +0.9% in RPBE, +0.6% in BEEF-vdW, +0.0% in r²SCAN+rVV10. A depth is measured from the surface that a ball of radius 4 Å traces as it rolls over the film's nuclei. An atom is on the face where that is negative, shallow down to 2.15 Å, and deep from there to 4.3 Å.", "search": "PET-MAD relaxed 50 starts of the atom, on the face and under it, and found 5 minima that leave the other atoms on their sites. DFT relaxed the lowest few of each zone, and also started in up to three shallow holes where PET-MAD has no minimum. A zone's state is the lowest that ended there. Any structure in which whole planes of the film had slid was set aside, even if lower, since these values are for the unfaulted film. PET-MAD then tried 0 bands between near minima, and 48 pushes of the atom. A top is the highest saddle that DFT converged on the lowest route that was found between two states, and was followed down on both sides. A route may begin at any site on the face whose depth is less than −0.8 Å, since moves along the face are taken to be easier. A lower state or route may exist, and a hop this near the face needn't have the bulk's barrier.", "known_errors": ["Our check against measurements, mostly quoted ones, had only lone atoms in pure metals, with no halogen and only two on a lattice site. It added the interstitials' zero-point energies. For the deepest H's energy against the enthalpy of solution in the bulk, in 14 cases (H), rev-vdW-DF2 was off by a mean 0.11 eV (24% of their mean size), and by 21% in the changes between them, which met our mark. The first figure is 42% in RPBE, 52% in BEEF-vdW and 23% in r²SCAN+rVV10. For the face's state against the deepest, beside the enthalpy of segregation, in 15 cases (C, S, Si and H), rev-vdW-DF2 was off by a mean 0.29 eV (23% of their mean size), and by 56% in the changes between them, which missed our mark. The first figure is 25% in RPBE, 25% in BEEF-vdW and 30% in r²SCAN+rVV10. Those on a lattice site were off by 0.70 eV (50%) and 0.75 eV (79%), against measurements that we had marked beforehand as weak.", "For the barriers against measured ones, most of which are of diffusion in the bulk and were set beside the inner hop's, in 15 cases (C, H, N and O), rev-vdW-DF2 was off by a mean 0.24 eV (18% of their mean size), and by 34% in the changes between them, which missed our mark. The first figure is 17% in RPBE, 19% in BEEF-vdW and 19% in r²SCAN+rVV10.", "In random samples, the differences between a case's states and tops moved by a mean 0.01 eV (1% of their mean size) and at most 0.10 eV, in 174 cases, with two more k-points each way in rev-vdW-DF2. Lone atoms' formation energies then moved by a mean 0.01 eV (1% of their mean size) and at most 0.14 eV, in 171 cases. The Bader charges' grid wasn't tested.", "Our DFT code, a second code with its own datasets, differed on the energies between states and tops by a mean 0.02 eV (1% of their mean size) and at most 0.14 eV, in 122 cases, and in r²SCAN+rVV10 by a mean 0.02 eV (1% of their mean size) and at most 0.15 eV, in 122 cases. It didn't repeat the formation energies.", "On lattice sites, a larger slab moved those differences in rev-vdW-DF2 by a mean 0.11 eV (13% of their mean size) and at most 0.53 eV, in 18 cases, and the formation energies by a mean 0.09 eV (5% of their mean size) and at most 0.59 eV, in 20 cases.", "Between the atoms, a larger slab moved those differences in rev-vdW-DF2 by a mean 0.08 eV (4% of their mean size) and at most 0.37 eV, in 9 cases, and the formation energies by a mean 0.05 eV (4% of their mean size) and at most 0.20 eV, in 9 cases.", "With three times the starts, on the same potential, 1 of 119 states and 1 of 15 tops were new or over 0.05 eV lower."], "states": {"on the face": {"formation_energy_eV": {"from": "H2S less H2, in the gas", "rev-vdW-DF2": -3.1, "RPBE": -2.6, "BEEF-vdW": -2.92, "r²SCAN+rVV10": -3.24, "range": "0.64 eV, 22% of their mean size", "signs": "agree"}, "in_rev-vdW-DF2": {"depth_Å": -2.08, "height_over_the_clean_face's_outermost_atoms_Å": 1.73, "nearest_neighbours_Å": {"Mo": [2.39, 2.39, 2.74, 2.76]}, "bader_charge_e": -0.81, "largest_move_of_a_film_atom_Å": 0.09, "strain_energy_of_the_film_without_its_guests_on_the_structures_mesh_eV": 0.17, "wavenumbers_cm-1": "40 246 319", "it_and_its_neighbours_Å": "S 0.00 0.00 1.73; Mo 1.35 -0.97 0.01; Mo -1.36 0.95 0.01; Mo 1.27 1.79 0.08; Mo -1.28 -1.81 0.08"}}, "shallow": "No minimum was found that leaves the other atoms on their sites. DFT's starts there ended 1 on the face and 2 with one of the film's atoms moved by over 1.5 Å. The lowest structure at that depth, with one of the film's atoms moved by over 1.5 Å, lies +5.24 eV from the state on the face, in rev-vdW-DF2 on the structures' mesh.", "deep": {"formation_energy_eV": {"from": "H2S less H2, in the gas", "rev-vdW-DF2": 4.09, "RPBE": 4.48, "BEEF-vdW": 4.22, "r²SCAN+rVV10": 4.32, "range": "0.39 eV, 9% of their mean size", "signs": "agree"}, "energy_over_that_on_the_face_eV": {"rev-vdW-DF2": 7.19, "RPBE": 7.08, "BEEF-vdW": 7.14, "r²SCAN+rVV10": 7.56, "range": "0.48 eV, 7% of their mean size", "signs": "agree"}, "in_rev-vdW-DF2": {"depth_Å": 4.06, "height_over_the_clean_face's_outermost_atoms_Å": -4.21, "nearest_neighbours_Å": {"Mo": [2.13, 2.13, 2.29, 2.29, 2.31, 2.37]}, "bader_charge_e": -1.07, "largest_move_of_a_film_atom_Å": 0.55, "strain_energy_of_the_film_without_its_guests_on_the_structures_mesh_eV": 3.68, "wavenumbers_cm-1": "313 390 610", "it_and_its_neighbours_Å": "S 0.00 0.00 -4.21; Mo -1.73 1.23 -4.34; Mo 1.73 -1.23 -4.34; Mo 1.32 1.87 -4.28; Mo -1.32 -1.87 -4.28; Mo 0.00 0.00 -1.91; Mo 0.00 0.00 -6.59"}}}, "barriers": {"from the face to the deep state": "Unknown, which doesn't show that it's high. The search with the potential found no route."}, "doubts": ["Some of these results are doubtful; see the notes after them."], "notes_on_the_results": {"doubts": ["The deep state isn't the lowest that was found. A structure with one of the film's atoms moved by over 1.5 Å lies 1.85 eV lower, in rev-vdW-DF2 on the structures' mesh, and such structures weren't sought for themselves."]}, "run_times": ["rev-vdW-DF2 single points on a crystal at several volumes in VASP (1 atoms): 353 s on 16 vCPUs (AMD EPYC).", "RPBE single points on a crystal at several volumes in VASP (1 atoms): 25 s on 16 vCPUs (AMD EPYC).", "BEEF-vdW single points on a crystal at several volumes in VASP (1 atoms): 420 s on 16 vCPUs (AMD EPYC).", "r²SCAN+rVV10 single points on a crystal at several volumes in VASP (1 atoms): 94 s on 16 vCPUs (AMD EPYC).", "a search with the learned potential PET-MAD, 4 runs (48 to 49 atoms): 24 to 172 s each on 16 vCPUs (AMD EPYC, Intel Xeon).", "rev-vdW-DF2 relaxation of a slab in VASP, with the learned potential PET-MAD choosing the steps, 8 runs (48 to 49 atoms): 778 to 8,811 s each on 16 vCPUs (AMD EPYC).", "rev-vdW-DF2 single point on a slab in VASP, with Bader's charges by critic2, 3 runs (48 to 49 atoms): 800 to 1,017 s each on 16 vCPUs (AMD EPYC).", "RPBE, BEEF-vdW and r²SCAN+rVV10 single points on a slab in VASP, 3 runs (48 to 49 atoms): 3,866 to 4,172 s each on 16 vCPUs (AMD EPYC).", "rev-vdW-DF2 test for spin in VASP (48 atoms): 1,898 s on 16 vCPUs (AMD EPYC).", "rev-vdW-DF2 test for spin, force constants of a guest, and single point without it in VASP, 2 runs (49 atoms): 2,676 to 3,621 s each on 16 vCPUs (AMD EPYC).", "rev-vdW-DF2 relaxation of a molecule, and its single points in four functionals, in VASP, 2 runs (2 to 3 atoms): 132 to 206 s each on 16 vCPUs (AMD EPYC)."]}